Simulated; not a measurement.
{"formula": "RbInS2", "space_group": "C2/c", "property": "relaxed structure and ground state", "method": {"name": "r²SCAN+D4", "program": "dft", "in_general": "The crystal is relaxed with density functional theory in a plane-wave PAW code, using r²SCAN+D4, with spin. That is r²SCAN, a meta-GGA functional, with the D4 correction for dispersion forces. DFT starts from a learned potential's guess (PET-MAD or PET-OMat) where that lies near the starting structure, and from the starting structure too where the guess goes far. A few collinear magnetic orders are tried wherever a moment survives, and the relaxation keeps the starting symmetry unless such an order lowers it. All this is at 0 K, for perfectly ordered crystals, without zero-point energy, spin–orbit coupling or a Hubbard U. D4 adds an attraction between pairs of atoms, whose strength goes by their elements, their numbers of neighbours and their estimated charges, and a term for triples. For many elements the pairs' strength can change abruptly with the number of neighbours, which put steps of up to 40 meV per atom in the energies of their measured crystals as we scaled the cells. Such steps turned up with Be, Na, Mg, K, Ca, Cr, Mn, Fe, Co, Ni, Rb, Sr, Tc, Ru, Pd, In, Sn, Cs, Ba, Eu, Re, Os, Tl and Pb, though seldom with some of them. Smaller ones, of up to about 7 meV per atom, also turned up with some of the other elements, most often Mo and W."}, "notes": ["The dispersion term of r²SCAN+D4 can change abruptly with an atom's number of neighbours. As we scaled measured crystals' cells, this put steps of up to 11 meV per atom in the energies of some with Rb, and of up to 8 meV per atom in the energies of some with In. We didn't check this crystal or its elements' references for such a step. One could make its cell and energy wrong."], "values": {"volume_Å3_per_atom": 29.74, "density_g_per_cm3": 3.69, "formation_energy_eV_per_atom": -1.17, "band_gap_eV": 2.72, "least_direct_gap_eV": 2.72, "magnetic_order": "none"}, "structure": {"cell": {"a": 11.123, "b": 11.123, "c": 15.641, "beta": 100.36}, "sites": [["Rb", "8f", 0.0356, 0.1882, 0.3874], ["Rb", "8f", 0.2151, 0.4391, 0.113], ["In", "8f", 0.1016, 0.1878, 0.6597], ["In", "8f", 0.1468, 0.4361, 0.8408], ["S", "4e", 0, 0.4294, 0.25], ["S", "4e", 0, 0.9468, 0.25], ["S", "8f", 0.0462, 0.3129, 0.9385], ["S", "8f", 0.2037, 0.0629, 0.5632], ["S", "8f", 0.2411, 0.1884, 0.2493]], "relaxed_in": "r²SCAN+D4", "starting_structure": "a measured one from the Crystallography Open Database", "before_relaxation": {"space_group": "C2/c", "cell": {"a": 11.065, "b": 11.064, "c": 15.58, "beta": 100.24}, "sites": [["Rb", "8f", 0.0349, 0.1875, 0.3878], ["Rb", "8f", 0.2155, 0.4381, 0.1122], ["In", "8f", 0.1018, 0.1883, 0.6598], ["In", "8f", 0.1467, 0.4367, 0.8404], ["S", "4e", 0, 0.4285, 0.25], ["S", "4e", 0, 0.9464, 0.25], ["S", "8f", 0.0467, 0.3128, 0.938], ["S", "8f", 0.2034, 0.0625, 0.5638], ["S", "8f", 0.2412, 0.1878, 0.2498]]}}, "measured": ["Measured at an unlisted temperature: a = 11.065 Å, b = 11.064 Å, c = 15.580 Å and β = 100.24° (Huang et al., Journal of Solid State Chemistry 178, 2128, 2005; COD 1535651). The relaxed volume is 1.4% larger. In the measured cell, the relaxed fractional coordinates put every atom within 0.02 Å of its measured place."], "notes_on_the_results": {"notes": ["Relaxed RbInS₂: space group C2/c, 32 atoms in the primitive cell, 29.74 Å³ per atom, 3.69 g/cm³", "Neighbours: Rb1 has 8 S (6 at 3.32 to 3.42 and 2 at 3.98 to 4.03 Å) and 2 Rb at 3.92 and 3.94 Å. Rb2 has 8 S (6 at 3.33 to 3.49 and 2 at 3.98 to 4.04 Å), 2 Rb at 3.92 and 3.94 Å and 2 In at 4.02 Å. In1 and In2 have 4 S at 2.47 Å [InS₄ tetrahedron, angles 105 to 112°]. S1, S2 and S5 have 2 In at 2.47 Å (105° apart) and 4 Rb at 3.42 to 3.49 Å. S3 and S4 have 2 In at 2.47 Å (105 to 106° apart) and 4 Rb (2 at 3.32 to 3.35 and 2 at 3.98 to 4.04 Å). The shortest In–In distance is 3.91 Å.", "Formation energy: −1.170 eV per atom, from bcc Rb (space group Im-3m), fcc In (space group Fm-3m, not its usual form) and orthorhombic S₈ (space group Fddd).", "Magnetism: no moments survive from a start with parallel spins.", "Band gap (r²SCAN+D4): 2.72 eV, direct, at Γ. The valence bands are as high at a point near k = (0.13, 0.13, −0.04), to within 0.01 eV. Here k is in the reciprocal axes of the conventional cell."]}, "run_times": {"this_calculation": ["The learned potential PET-MAD, first guess at the structure, which DFT may not use (32 atoms): 13 s on 4 vCPUs (AMD EPYC).", "r²SCAN+D4 single point, 2 runs (32 atoms): 12 s (48 k-points) and 21 s (12 k-points, spin-polarised) on 16 vCPUs.", "r²SCAN+D4 relaxation (32 atoms, 12 k-points, 4 steps): 9 s on 16 vCPUs (AMD EPYC).", "r²SCAN+D4 single point with band energies, 5 runs (32 atoms, 12 k-points): from 7 s (bands at 6 k-points) to 21 s (bands at 15 k-points) on 16 vCPUs, summing to 63 s.", "Together these used 29 vCPU-minutes."]}}